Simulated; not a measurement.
{"step": "Si–H → bare Si + H in a nearby bond, in a cell of charge +1", "site": "a dangling bond on Si, backed by two Si and one O", "place": "0.6 Å into the Si from interface 1, the upper (001) face of Si under SiO₂", "stack": "HfO₂/SiO₂ on Si(001)", "series": ["H that leaves one passivated site, to end in a nearby bond (at H102, a dangling bond on Si, backed by two Si and one O) in a stack of HfO₂/SiO₂ on Si(001), by the charge", "the step X–H → bare X + H in a nearby bond, in a cell of charge +1 (X is the site's own atom), at the dangling bonds in a stack of HfO₂/SiO₂ on Si(001)", "X–H → bare X + H in a nearby bond, in a cell of charge +1 (X is the site's own atom), at the dangling bond that H102 leaves in a stack of HfO₂/SiO₂ on Si(001), and in stacks of the same bonding, by the channel's share of Ge"], "model": "The clean cell has 289 atoms and is 10.9 × 10.9 Å in the plane. It repeats 16 Å of Si, 6 Å of amorphous SiO₂, 10 Å of amorphous HfO₂ and 6 Å of amorphous SiO₂, with no vacuum. The cell is a periodic stack of 16 Å of Si(001), at its own r²SCAN lattice in the plane, and 10 Å of amorphous HfO₂, of about 9.5 g/cm³, with 6 Å of amorphous SiO₂ between them on each side. The channel's two faces have 24 Si–O and 4 Si–H bonds, and 2 Si–Si between their own atoms. The film has just enough oxygen to close every shell. The learned potentials NEP89 and PET-MAD melted the film and cooled it over about 160 ps, with restraints that kept the faces' chosen bonds, the layers and a small dipole, and kept it from crystallising. It was chosen from several such quenches for a clean gap and a weak field in the channel, in r²SCAN. r²SCAN made and undid 24 defects in it, to let it settle, and relaxed its atoms and its period. A real interface has many local structures, and this is only one model.", "method": "Plane-wave PAW DFT in our DFT code, with waves that fade out about a cutoff of 510 eV and end at 561, the one k-point (¼, ¼, ¼) and 0.01 eV of Gaussian smearing. A model of springs sketched routes for this step, with its possible partners and the sides from which they meet. A learned potential followed those, and proposed 4 routes. The meta-GGA r²SCAN took a single point at each one's top, and relaxed the ends of each, with all atoms free in a fixed lattice. It ran a climbing-image nudged elastic band of five inner images on 3 of them, and the one with about the lowest top is given, with a preference for the named bonds and for low ends. The screened hybrid HSE06 then relaxed that route's ends and band again. The values in the double range-separated hybrid HISS are single points on HSE06's structures. A charge's periodic images are removed by this study's own solution of Komsa and Pasquarello's model for layered dielectrics. A band edge is the bulk's in the same functional, lined up by the potential in its layer. Every functional's start, top and end were solved with a search for lower electronic states. This is one step at one site of one model, and another mechanism can be lower. The energies have no vibrations, tunnelling or temperature.", "known_errors": "Against 10 measured activation energies of H₂'s reaction with dangling bonds and of the H's loss, with zero-point terms, HSE06 was 0.35 eV off on average (16% of their size). That missed our marks, but beat predicting no change between like cases. The others' mean misses were: HISS 0.36 eV (17%), r²SCAN 0.39 eV (18%). At the Si and Ge of a channel, its barriers counted from H₂ in the gas were on average 0.33 eV too low (21%), and its energies to free an H atom 0.48 eV too high (18%). Some of the measured barriers count from H₂ dissolved in the oxide, which could move that first error by 0.1 eV (6%) either way. Those are all in Si, SiGe, SiC or SiO₂, and no other material's, passivant's or step's energy was checked. This stack's HSE06 barrier for holes from Si into amorphous SiO₂, as a mean over its interfaces, is 0.61 eV (14%) under the median of 4 laboratories' measurements. This stack's HSE06 barrier for holes from amorphous HfO₂ into amorphous SiO₂, as a mean over its interfaces, is 0.54 eV (53%) under the median of 2 laboratories' measurements. This stack's HSE06 barrier for electrons from the valence edge of Si into amorphous SiO₂, as a mean over its interfaces, is 0.63 eV (15%) under the median of 2 laboratories' measurements. In 162 cases drawn at random, a wider search from another seed found a top over 0.1 eV lower in r²SCAN for 11, by up to 1.05 eV (65% of its barrier). In 124 cases, VASP's r²SCAN barrier on the same structures differed by 0.01 eV on average (0.9%).", "notes": ["In r²SCAN another route's end, with the products placed otherwise, lies 0.12 eV under this one's, so the barrier from there is that much higher.", "In HSE06, HISS and r²SCAN the start has a hole in the stack's own bands, or on atoms further from the site. Its energy then may depend on this thin cell, so no barrier or reaction energy uses it."], "conventions": "The reaction energy is the end's less the start's. Each is this route's own local minimum, with the reactants or the products side by side, and their lowest form can lie well under it. Atoms keep their numbers in the clean stack, but for added ones and the site's own H, which follow those, and z runs across the layers. Each near atom is given in one periodic image, so a bond may cross the cell's edge. An IAO charge is an atom's charge in our DFT code's intrinsic atomic orbitals. This thin cell's gap is wider than the bulk's, so it can hold a carrier on atoms that it would leave in a thick layer.", "bonds_in_HSE06": {"broken": ["Si81–Si90", "Si91–H290"], "formed": ["Si81–H290", "Si90–H290"]}, "reverse_barrier_eV": {"HSE06": 0.57, "HISS": 0.68, "r²SCAN": 0.55}, "eV over the neutral passivated site alone and a hole at the valence edge of Si": {"top": {"HSE06": 2.42, "HISS": 2.45, "r²SCAN": 2.55}, "end": {"HSE06": 1.84, "HISS": 1.77, "r²SCAN": 2.0}}, "paths": {"HSE06": {"distance_along_it_angstrom": [0.0, 0.79, 1.64, 2.48, 3.15, 3.88, 4.46], "uncorrected_energy_eV": [0.0, 0.29, 1.57, 2.29, 1.97, 1.77, 1.71], "lengths_angstrom": {"Si81–Si90": [2.32, 2.33, 2.34, 2.51, 2.89, 3.02, 2.96], "Si81–H290": [3.1, 2.74, 1.99, 1.55, 1.54, 1.56, 1.58], "Si90–H290": [3.89, 3.27, 2.63, 1.9, 1.59, 1.57, 1.58], "Si91–H290": [1.48, 1.47, 1.5, 2.0, 2.58, 3.06, 3.3]}}, "r²SCAN": {"distance_along_it_angstrom": [0.0, 0.8, 1.65, 2.49, 3.16, 3.83, 4.51], "uncorrected_energy_eV": [0.0, 0.32, 1.75, 2.42, 2.13, 1.94, 1.86], "lengths_angstrom": {"Si81–Si90": [2.32, 2.33, 2.34, 2.52, 2.91, 3.04, 2.97], "Si81–H290": [3.1, 2.7, 1.96, 1.55, 1.54, 1.55, 1.58], "Si90–H290": [3.89, 3.24, 2.63, 1.88, 1.59, 1.57, 1.58], "Si91–H290": [1.48, 1.47, 1.5, 2.03, 2.59, 3.04, 3.31]}}}, "hydrogen's_vibrations_in_r²SCAN": {"moving_atoms_with_all_others_held": ["H290"], "harmonic_modes_per_cm": {"start": [676, 787, 2199], "top": ["509i", 656, 1884], "end": [606, 962, 2067]}, "zero_point_energy_to_add_eV": {"barrier": {"H": -0.07, "D": -0.049}, "reverse_barrier": {"H": -0.068, "D": -0.048}, "reaction_energy": {"H": -0.002, "D": -0.001}}}, "rates": {"about": "Estimates as (kT/h) exp(−barrier/kT), with any zero-point term above, and with no entropy or tunnelling. They are for atoms that already lie as at that end, so the supply of a reactant isn't in them. A barrier under 0.15 eV has none, nor has a path with no top between its ends, or an end that is held or that lies over a dip. The isotope ratio is from the harmonic partition functions of the modes above. An error of 0.1 eV is a factor of 18 at 125 °C, and of 6 at 400 °C.", "reverse at 125 °C": {"log10_per_second": {"HSE06": 6.6, "HISS": 5.2, "r²SCAN": 6.8}, "spread_in_decades": 1.6, "rate_over_that_with_D_for_every_moving_H": 1.9}, "reverse at 400 °C": {"log10_per_second": {"HSE06": 9.4, "HISS": 8.6, "r²SCAN": 9.5}, "spread_in_decades": 0.9, "rate_over_that_with_D_for_every_moving_H": 1.6}}, "electrons_in_HSE06": {"gap of Si, eV": 1.13, "start": {"iao_charges": {"H290": -0.1, "Si91": 0.68, "Si81": -0.16, "Si90": 1.09}, "hirshfeld_spins": {"Si12": 0.02, "Si11": 0.02, "Si3": 0.02, "Si2": 0.01}}, "top": {"iao_charges": {"H290": 0.04, "Si91": 0.59, "Si81": -0.03, "Si90": 1.15}, "hirshfeld_spins": {"Si91": 0.53, "Si81": 0.09}, "localised orbitals over the valence edge of Si": [{"eV": -0.59, "spin": "up", "filling": 1.0, "largest_shares": {"Si91": 0.26, "Si88": 0.07, "Si81": 0.05, "Si80": 0.04}}, {"eV": 0.9, "spin": "down", "filling": 0.0, "largest_shares": {"Si91": 0.13, "Si81": 0.09, "Si90": 0.07, "H290": 0.06}}]}, "end": {"iao_charges": {"H290": -0.16, "Si91": 0.56, "Si81": 0.15, "Si90": 1.28}, "hirshfeld_spins": {"Si91": 0.53, "Si81": 0.1}, "localised orbitals over the valence edge of Si": [{"eV": -0.64, "spin": "up", "filling": 1.0, "largest_shares": {"Si91": 0.2, "Si81": 0.06, "Si88": 0.04}}, {"eV": 0.89, "spin": "down", "filling": 0.0, "largest_shares": {"Si91": 0.26, "Si81": 0.14, "Si88": 0.05}}]}}, "ends_in_HSE06": {"start": [{"atom": "H290", "bonds_angstrom": {"Si91": 1.477}}, {"atom": "Si91", "bonds_angstrom": {"H290": 1.477, "O97": 1.656, "Si81": 2.314, "Si88": 2.33}, "bond_angles_degrees": [107.1, 107.4, 107.7, 109.9, 112.1, 112.7]}, {"atom": "Si81", "bonds_angstrom": {"Si91": 2.314, "Si90": 2.317, "Si73": 2.319, "Si76": 2.332}, "bond_angles_degrees": [101.7, 104.0, 105.9, 111.2, 113.7, 119.0]}, {"atom": "Si90", "bonds_angstrom": {"O101": 1.617, "O98": 1.63, "Si81": 2.317, "Si82": 2.348}, "bond_angles_degrees": [104.6, 104.9, 106.0, 109.6, 112.7, 118.7]}], "end": [{"atom": "H290", "bonds_angstrom": {"Si81": 1.578, "Si90": 1.583}, "bond_angles_degrees": [138.9]}, {"atom": "Si91", "bonds_angstrom": {"O97": 1.643, "Si81": 2.306, "Si88": 2.331}, "bond_angles_degrees": [102.5, 108.5, 108.8]}, {"atom": "Si81", "bonds_angstrom": {"H290": 1.578, "Si91": 2.306, "Si73": 2.326, "Si76": 2.328}, "bond_angles_degrees": [87.5, 100.5, 107.3, 115.0, 118.5, 124.7]}, {"atom": "Si90", "bonds_angstrom": {"H290": 1.583, "O101": 1.592, "O98": 1.593, "Si82": 2.305}, "bond_angles_degrees": [92.1, 97.0, 108.3, 110.2, 114.9, 129.4]}]}, "near_atoms_in_HSE06_angstrom": {"start": {"H290": [-0.68, 1.79, 1.03], "Si81": [0.01, 0.04, -1.43], "Si90": [1.1, -1.48, -0.06], "Si91": [-1.47, 1.17, -0.06], "O101": [1.51, -0.67, 1.27], "O98": [0.04, -2.62, 0.45], "O97": [-2.57, 0.07, 0.52], "O272": [-0.46, -0.01, 2.95], "Si119": [1.06, -0.61, 2.83], "Si76": [1.45, 1.51, -2.52], "Si73": [-1.35, -1.36, -2.69], "Si94": [-3.68, -1.05, 0.06], "Si89": [-0.96, -3.83, 0.04], "Si217": [-1.91, 0.5, 3.52], "Si82": [2.76, -2.7, -1.2], "O129": [-2.37, 1.92, 2.85], "Si88": [-2.68, 2.81, -1.2], "O120": [1.14, -2.1, 3.43], "Si66": [2.8, 0.1, -3.85], "Si70": [-2.72, 0.08, -3.93], "Si67": [0.07, 2.81, -3.91], "Si77": [4.16, -1.28, -2.47], "Si74": [1.45, -3.92, -2.72], "O103": [0.98, 4.65, 1.56], "Si80": [-4.07, 1.45, -2.55], "Si175": [-2.61, 3.51, 3.07], "O205": [-1.18, 4.25, 3.09]}, "top, those over 0.1 Å from the start": {"H290": [0.0, 0.0, 0.0], "Si81": [-0.06, 0.09, -1.54], "Si91": [-1.59, 1.21, -0.05], "Si73": [-1.42, -1.44, -2.68]}, "end, those over 0.1 Å from the start": {"H290": [1.04, -0.64, -1.03], "Si81": [-0.15, 0.23, -1.59], "Si90": [1.3, -1.73, 0.09], "O98": [-0.04, -2.55, 0.37], "Si76": [1.45, 1.59, -2.59], "Si82": [2.85, -2.82, -1.21]}}, "other_routes_in_r²SCAN": ["Its top lies 0.08 eV over the given one's.", "Its top lies 0.14 eV over the given one's."], "run_times": ["r²SCAN relaxation in our DFT code (289 atoms): 156 s on 16 vCPUs (AMD EPYC).", "r²SCAN single point with a search for lower states in our DFT code (289 atoms): 184 s on 32 vCPUs (AMD EPYC).", "sketches of the reaction's routes from a model of springs: 3 s on 2 vCPUs (Intel Xeon).", "searches for saddles and their ends with a learned potential, and not DFT (289 atoms): 36 s on one shared H100.", "r²SCAN single point in our DFT code, 4 runs (289 atoms): 292 to 354 s each on 16 vCPUs (Intel Xeon).", "r²SCAN relaxation of a reaction's end in our DFT code, 8 runs (289 atoms): 255 to 1,199 s each on 16 vCPUs (AMD EPYC, AMD EPYC 9755, Intel Xeon).", "r²SCAN elastic band in our DFT code, 3 runs (289 atoms): 1,671 to 5,711 s each on 32 vCPUs (AMD EPYC).", "r²SCAN single point with a search for lower states in our DFT code, 3 runs (289 atoms): 20 to 27 s each on one H100.", "HSE06 relaxation in our DFT code (289 atoms): 481 s on 32 vCPUs (AMD EPYC).", "HSE06 single point with a search for lower states in our DFT code, 4 runs (289 atoms): 66 to 86 s each on one H100.", "HSE06 relaxation of a reaction's end in our DFT code, 2 runs (289 atoms): 38 to 47 s each on one H100.", "HSE06 elastic band in our DFT code (289 atoms): 393 s on one H100.", "HISS single point with a search for lower states in our DFT code, 3 runs (289 atoms): 86 to 121 s each on one H100.", "HISS single point with a search for lower states in our DFT code (289 atoms): 100 s on one H200.", "r²SCAN displacements of hydrogen in our DFT code, 3 runs (289 atoms): 870 to 1,208 s each on 16 vCPUs (AMD EPYC, Intel Xeon)."]}